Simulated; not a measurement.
{"formula": "C15H14BrN2O3V", "space_group": "Pc", "property": "spin–orbit splittings at the band edges", "method": {"name": "r²SCAN with spin–orbit coupling", "program": "dft", "known_error": "In our tests on 11 semiconductors with no atom heavier than tellurium, r²SCAN's split-off energies were typically 5% under the measured ones (in Carrier and Wei, arXiv:cond-mat/0403409), while its gaps are usually too narrow, and its spin splittings have had only one test against measurement (Sakano et al., arXiv:1205.3005)."}, "notes": ["The bands, and so the gap, were made self-consistent with spin–orbit coupling, with no atom moved.", "Coordinates of k are in the reciprocal axes of the conventional cell.", "The remaining notes are on the crystal's structure and ground state.", "In a crystal of molecules, the gap in r²SCAN+rVV10 was typically 35 to 45% narrower than by G₀W₀ in our tests."], "values": {"r²SCAN_gap_without_the_coupling_eV": 2.6, "r²SCAN_gap_with_the_coupling_eV": 2.6, "valence_top_at": "near k = (0.5, 0.25, 0)", "conduction_bottom_at": "near k = (0.17, 0.5, 0)", "valence_spin_splitting_meV": 4, "conduction_spin_splitting_meV": 0, "conduction_spin_splitting_coefficient_α_eV_Å": "under 0.05"}, "structure": {"cell": {"a": 12.604, "b": 6.136, "c": 9.48, "beta": 91.77}, "sites": [["N", "2a", -0.0013, 0.1638, 0.0061], ["N", "2a", 0.1913, 0.3212, 0.9659], ["H", "2a", 0.014, 0.0561, 0.0885], ["H", "2a", 0.1571, 0.4196, 0.6048], ["H", "2a", 0.1604, 0.3139, 0.1798], ["H", "2a", 0.2859, 0.4074, 0.4593], ["H", "2a", 0.387, 0.0809, 0.0984], ["H", "2a", 0.4131, 0.3303, 0.2903], ["H", "2a", 0.5216, 0.1726, 0.5096], ["H", "2a", 0.6158, 0.0229, 0.2912], ["H", "2a", 0.6961, 0.3377, 0.7457], ["H", "2a", 0.7143, 0.2917, 0.4424], ["H", "2a", 0.8726, 0.4287, 0.8438], ["H", "2a", 0.8917, 0.1966, 0.5451], ["H", "2a", 0.9741, 0.4229, 0.1498], ["H", "2a", 0.997, 0.5038, 0.9729], ["V", "2a", 0.1167, 0.0558, 0.8597], ["C", "2a", 0.0191, 0.3885, 0.0557], ["C", "2a", 0.1369, 0.4098, 0.0867], ["C", "2a", 0.2678, 0.4326, 0.9142], ["C", "2a", 0.3243, 0.1466, 0.7464], ["C", "2a", 0.3325, 0.3616, 0.8009], ["C", "2a", 0.3938, 0.0826, 0.6408], ["C", "2a", 0.4083, 0.5058, 0.7478], ["C", "2a", 0.4682, 0.2255, 0.5903], ["C", "2a", 0.4743, 0.4378, 0.6433], ["C", "2a", 0.6932, 0.0169, 0.8371], ["C", "2a", 0.7384, 0.2192, 0.8109], ["C", "2a", 0.7486, 0.1333, 0.421], ["C", "2a", 0.8382, 0.2716, 0.8671], ["C", "2a", 0.8482, 0.0819, 0.4784], ["C", "2a", 0.8933, 0.1203, 0.9508], ["O", "2a", 0.0519, 0.1371, 0.7184], ["O", "2a", 0.0894, 0.1946, 0.3969], ["O", "2a", 0.2559, 0.0054, 0.7933], ["Br", "2a", 0.5742, 0.368, 0.065]], "relaxed_in": "r²SCAN+rVV10", "starting_structure": "a measured one from the Crystallography Open Database"}, "ground_state": {"method": "r²SCAN+rVV10", "program": "dft", "energy_above_hull_meV_per_atom": 231, "magnetic_order": "none"}, "notes_on_the_results": {"notes": ["Without the coupling, neither edge is a threefold level that lies clear of the other bands, so no split-off energy is given.", "Spins at the valence edge: the band's two branches lie 4.1 meV apart. The edge is a valley away from the k-points at which time reversal makes them meet, so it has no linear coefficient.", "Spins at the conduction edge: the band's two branches lie within 1 meV of each other. Near the zone-boundary point k = (0, 0.5, 0) they have no splitting that is linear in k, or one with a coefficient under 0.05 eV Å."]}, "run_times": {"this_property": ["r²SCAN single point, 2 runs (72 atoms): 16 s (12 k-points) and 41 s (48 k-points) on 16 vCPUs.", "r²SCAN single point with band energies, 2 runs (72 atoms, 12 k-points): 27 s (bands at 44 k-points) and 45 s (bands at 22 k-points) on 16 vCPUs.", "r²SCAN+SOC single point with band energies (72 atoms, 12 k-points, with a search for the band edges over many further k-points): 2.5 min on 16 vCPUs (AMD EPYC).", "Together these used 75 vCPU-minutes."]}}